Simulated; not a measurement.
{"formula": "Na3MnSiO4(BO3)", "space_group": "P2_1/m", "property": "magnetic ground state among collinear orders", "method": {"name": "r²SCAN+U (U = 1.7 eV on Mn)", "program": "dft", "known_error": "On oxides and halides with a U in our tests, it told rightly whether a magnet has a net moment or is an antiferromagnet in 158 of 184, missed measured ordered moments by 0.3 μB on average, and gave an order to 10 of 11 that really have none. Its competing phases and elements may have used any of our builds. Put on one zero, their energies agreed within 0.13 meV per atom in nine of ten, but about one magnetic run in fifty ended in another state."}, "notes": ["The moments are spins alone, and a site's is that within a sphere whose radius is about 0.4 of its atom's shortest bond.", "A label such as O2 counts that element's sites, in the structure's order.", "In our tests on oxides, the gap in r²SCAN with a U missed measured ones by 0.5 eV on average, and was about as often too wide as too narrow."], "caution": "Some of these results are doubtful; see the notes after them.", "structure": {"cell": {"a": 5.191, "b": 6.37, "c": 8.824, "beta": 92.36}, "sites": [["Na", "2e", 0.2289, 0.25, 0.0817], ["Na", "4f", 0.2542, 0.5112, 0.7358], ["Mn", "2e", 0.7838, 0.25, 0.6671], ["Si", "2e", 0.2789, 0.25, 0.4289], ["B", "2e", 0.7221, 0.25, 0.9318], ["O", "2e", 0.108, 0.25, 0.5768], ["O", "2e", 0.5284, 0.25, 0.8169], ["O", "2e", 0.5864, 0.25, 0.4801], ["O", "2e", 0.6856, 0.25, 0.0796], ["O", "2e", 0.9609, 0.25, 0.8646], ["O", "4f", 0.2145, 0.0506, 0.3171]], "relaxed_in": "r²SCAN+U (U = 1.7 eV on Mn)", "starting_structure": "a calculated one from the Materials Project"}, "values": {"magnetic_order": "antiferromagnetic", "kind_of_order_is_decided_in_this_method": true, "net_moment_μB_per_formula_unit": 0.0, "site_moments_μB": {"Mn": [2.67, -2.67], "O2": [0.04, -0.04], "O5": [0.04, -0.04]}, "list_of_orders": [{"order": "the ground state's order (spins opposed in half of the Mn–Mn pairs at 4.94 Å and 1/4 at 5.18 Å)", "energy_meV_per_magnetic_atom": -3.6}, {"order": "spins opposed in half of the Mn–Mn pairs at 4.94 Å and 3/4 at 5.18 Å", "energy_meV_per_magnetic_atom": -3.1}, {"order": "spins opposed in all of the Mn–Mn pairs at 4.94 Å, half at 5.18 Å and all at 6.97 Å", "energy_meV_per_magnetic_atom": -2.9}, {"order": "spins opposed in all of the Mn–Mn pairs at 4.94 Å, half at 5.18 Å and none at 6.97 Å", "energy_meV_per_magnetic_atom": -2.9}, {"order": "parallel spins", "energy_meV_per_magnetic_atom": 0}]}, "ground_state": {"method": "r²SCAN+U", "program": "dft", "energy_above_hull_meV_per_atom": 16}, "notes_on_the_results": {"notes": ["By their coarse meshes of k-points, the list's energies can be several meV off.", "Spins are opposed in half of the Mn–Mn pairs at 4.94 Å and in 1/4 at 5.18 Å. The spins form (010) layers 3.2 Å apart, two up and two down.", "This is the lowest state found from 11 collinear starts. The list's distances and energies, per Mn, are from rougher runs with fewer k-points, on the structure relaxed from parallel spins. With the full k-points, and relaxed only where that promised a gain, this state lies 3.5 meV per Mn below parallel spins. Relaxing this order promised next to no gain, so its structure is the one to which the parallel start relaxed. The list leaves out further states, from −0.7 up."]}}